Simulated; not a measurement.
{"formula": "MgMn2Se3", "space_group": "Immm", "property": "magnetic ground state among collinear orders", "method": {"name": "r²SCAN", "program": "dft", "known_error": "On insulators without a U in our tests, it told rightly whether a magnet has a net moment or is an antiferromagnet in 124 of 135, missed measured ordered moments by 0.4 μB on average, and gave an order to 9 of 22 that really have none. Its competing phases and elements may have used any of our builds. Put on one zero, their energies agreed within 0.13 meV per atom in nine of ten, but about one magnetic run in fifty ended in another state."}, "notes": ["The moments are spins alone, and a site's is that within a sphere whose radius is about 0.4 of its atom's shortest bond.", "A label such as Se2 counts that element's sites, in the structure's order."], "caution": "Some of these results are doubtful; see the notes after them.", "values": {"magnetic_order": "antiferromagnetic", "kind_of_order_is_decided_in_this_method": true, "net_moment_μB_per_formula_unit": 0.0, "site_moments_μB": {"Mn": [4.4, -4.4], "Se2": [0.04, -0.04]}, "list_of_orders": [{"order": "the ground state's order (spins opposed in 3/7 of the Mn–Mn pairs at 3.87 Å and all at 5.47 Å)", "energy_meV_per_magnetic_atom": -62}, {"order": "spins opposed in 4/7 of the Mn–Mn pairs at 3.87 Å and all at 5.47 Å", "energy_meV_per_magnetic_atom": -62}, {"order": "spins opposed in 4/7 of the Mn–Mn pairs at 3.87 Å and half at 5.47 Å", "energy_meV_per_magnetic_atom": -44}, {"order": "spins opposed in 1/7 of the Mn–Mn pairs at 3.87 Å and half at 5.47 Å", "energy_meV_per_magnetic_atom": -44}, {"order": "parallel spins", "energy_meV_per_magnetic_atom": 0}]}, "structure": {"cell": {"a": 3.851, "b": 5.444, "c": 11.544}, "sites": [["Mg", "2a", 0, 0, 0], ["Mn", "4i", 0, 0, 0.3334], ["Se", "2d", 0.5, 0, 0.5], ["Se", "4j", 0.5, 0, 0.1676]], "relaxed_in": "r²SCAN", "starting_structure": "a calculated one from the Alexandria database"}, "ground_state": {"method": "r²SCAN", "program": "dft", "energy_above_hull_meV_per_atom": 36}, "notes_on_the_results": {"notes": ["By their coarse meshes of k-points, the list's energies can be several meV off.", "Spins are opposed in 3/7 of the Mn–Mn pairs at 3.85 Å and in all at 5.44 Å. The spins form (011) layers 1.6 to 3.3 Å apart, two up and two down. The pairs that Se bridges at over 140° are Mn–Se–Mn at 5.44 Å (179 to 180°), all opposed.", "This is the lowest state found from ten collinear starts. The list's distances and energies, per Mn, are from rougher runs with fewer k-points, on the structure relaxed from parallel spins. With the two compared states relaxed and with the full k-points, this state lies 65 meV per Mn below parallel spins. The list leaves out further states, from −44 up.", "By our own fit to the orders' energies, the couplings compete. So a non-collinear order, which this search leaves out, may be lower.", "In its magnetic order, a distortion shifts atoms by up to 0.02 Å, which is averaged out in the structure that is given. Before that averaging, Mn has 6 Se (3 at 2.71, 2 at 2.72 and 1 at 2.74 Å).", "Without a U, the gap in r²SCAN of a compound with moments on an open d shell can be several times too narrow."]}}